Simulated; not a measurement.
{"formula": "InTiVI6", "space_group": "C2", "property": "band gap", "method": {"name": "HSE06, without phonons or spin–orbit coupling, but for the values that name the coupling", "program": "dft", "known_error": "In our tests on 44 magnetic insulators of 3d metals, HSE06 missed the measured gap, mostly an edge of absorption, by 0.7 eV on average, and was usually too wide."}, "notes": ["The least direct gap is taken within one spin.", "HSE06 can hold up moments and open a false gap in a compound that is really a metal, as many with one d electron or a mixed valence are.", "That is with the moments along c, and is only an estimate, since a magnet's band edges may be other states in the two methods.", "Coordinates of k are in the reciprocal axes of the conventional cell.", "The remaining notes are on the crystal's structure and ground state.", "The crystal's structure is within 0.1 Å of space group P312.", "r²SCAN+U+rVV10 can choose the wrong magnetic order, or give one to a crystal that really has none.", "With a U, an order of the d orbitals can distort a crystal far more than it really does."], "caution": "The crystal's structure or ground state is in some doubt; see the notes after the results.", "values": {"band_gap_eV": 1.43, "gap_type": "between opposite spins", "valence_top_at": "zone-boundary point k = (0, 0, 0.5)", "conduction_bottom_at": "zone-boundary point k = (0.5, 0.5, −0.5)", "least_direct_gap_eV": 1.55, "least_direct_gap_at": "zone-boundary point k = (0, 0, 0.5)", "band_gap_with_spin_orbit_eV": 1.39, "sizes_of_the_largest_moments_within_atomic_spheres_μB": {"V": 2.68, "Ti": 0.96}}, "structure": {"cell": {"a": 7.353, "b": 12.709, "c": 7.264, "beta": 90.12}, "sites": [["In", "2a", 0, 0, 0], ["Ti", "2b", 0, 0.334, 0.5], ["V", "2b", 0, 0.6696, 0.5], ["I", "4c", 0.1327, 0.5007, 0.7228], ["I", "4c", 0.1823, 0.1864, 0.7232], ["I", "4c", 0.1866, 0.8172, 0.7271]], "relaxed_in": "r²SCAN+U+rVV10 (U = 1.4 eV on Ti and 1 eV on V)", "starting_structure": "a calculated one from the Alexandria database"}, "ground_state": {"method": "r²SCAN+U+rVV10", "program": "dft", "energy_above_hull_meV_per_atom": 56, "band_gap_eV": 0.84, "band_gap_with_spin_orbit_eV": 0.8, "magnetic_order": "ferromagnetic", "kind_of_order_is_decided_in_this_method": false}, "notes_on_the_results": {"notes": ["The valence top is in the minority spin, and the conduction bottom in the other.", "The gap with spin–orbit coupling is HSE06's, less the 0.04 eV that the coupling takes from the gap in r²SCAN+U+rVV10 on this structure.", "The remaining notes are on the crystal's structure and ground state.", "The crystal's relaxation began in space group P312 with 9 atoms in the primitive cell, and didn't keep that symmetry.", "The magnetic order is undecided, since the lowest states are too close to rank with confidence.", "The gap depends on the order: in r²SCAN+U+rVV10 and on the same k-points, another state, with opposed spins and no net moment, has a gap that is 0.06 eV wider."]}, "run_times": {"this_property": ["HSE06 single point with band energies (9 atoms, 3×3×3 k-mesh, bands at 8 k-points, spin-polarised): 2.8 min on 16 vCPUs (Intel Xeon)."]}}